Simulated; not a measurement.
{"formula": "Rb3Cu2F7", "space_group": "I4/mmm", "property": "a calculation that gave no result", "of": {"calculation": "magnetocrystalline anisotropy", "settings": {"functional": "r2SCAN", "self-consistent": false}}, "method": {"name": "magnetocrystalline anisotropy, for the crystal as relaxed in r²SCAN+U (U = 3 eV on Cu)", "program": "dft"}, "notes": ["The remaining notes are on the crystal's structure and ground state.", "In our tests on five chlorides and bromides, the gap in r²SCAN with a U was up to 1.5 eV too narrow. We have tested no fluoride, whose gap may be several eV too narrow.", "r²SCAN+U can choose the wrong magnetic order, or give one to a crystal that really has none."], "caution": "The crystal's structure or ground state is in some doubt; see the notes after the results.", "structure": {"cell": {"a": 4.211, "c": 21.021}, "sites": [["Rb", "2a", 0, 0, 0], ["Rb", "4e", 0, 0, 0.1819], ["Cu", "4e", 0, 0, 0.4071], ["F", "2b", 0, 0, 0.5], ["F", "4e", 0, 0, 0.317], ["F", "8g", 0, 0.5, 0.0929]], "relaxed_in": "r²SCAN+U (U = 3 eV on Cu)", "starting_structure": "a calculated one from the Alexandria database"}, "ground_state": {"method": "r²SCAN+U", "program": "dft", "energy_above_hull_meV_per_atom": 24, "magnetic_order": "antiferromagnetic"}, "notes_on_the_results": {"notes": ["The anisotropy is not settled, since the spins' response to spin–orbit coupling could not be solved in second variation. Self-consistent runs, which don't need that response, weren't made.", "The remaining notes are on the crystal's structure and ground state.", "In rougher runs, whose k-points may differ, another magnetic order lies only 2.8 meV per Cu above the one that is given, and has a gap in r²SCAN+U that is about 0.5 eV narrower."]}, "run_times": {"this_calculation": ["r²SCAN single point with force-theorem magnetic anisotropy, stopped by an error (24 atoms, 32 k-points, spin-polarised): 78 s on 16 vCPUs (Intel Xeon).", "r²SCAN single point (24 atoms, 32 k-points, spin-polarised): 2.0 min on 4 vCPUs (Intel Xeon).", "r²SCAN single point (24 atoms, 60 k-points, spin-polarised): 34 s on 16 vCPUs (Intel Xeon).", "pymatgen, Ewald sums of magnetic dipoles: 1 s on 4 vCPUs (AMD EPYC).", "Together these used 38 vCPU-minutes."]}}